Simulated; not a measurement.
{"formula": "Al5Sb3Te3", "space_group": "Pmm2", "property": "refractive index and optical absorption", "method": {"name": "r²SCAN+rVV10 by independent particles, moved to HSE06's gap, without excitons, local fields, phonons or spin–orbit coupling", "program": "dft", "known_error": "In our tests on 54 crystals with direct gaps over 1.2 eV, it missed the refractive index measured below the gap by 3% on average, while Abbe numbers were about a quarter too high, and absorption near the edge was often only half the measured."}, "notes": ["If p, d or f levels of Sb and Te form a band edge, spin–orbit coupling mixes them, which can brighten a weak or forbidden transition, though not one that parity forbids, and can shrink the spread between polarisations.", "The onsets share the error of HSE06's gap. In our tests on 150 semiconductors to which it gave 1 to 4 eV, HSE06 missed the measured gap by 0.3 eV on average, and was up to about 1 eV too narrow in ionic ones.", "The remaining notes are on the crystal's structure and ground state.", "Without spin–orbit coupling, a narrow gap in r²SCAN+rVV10 of a compound of Sb, Te, Hg or Tl can be too wide as well as too narrow."], "caution": "Some of these results are doubtful; see the notes after them.", "values": {"refractive_index_at_long_wavelengths": 2.9, "electronic_permittivity": 8.38, "refractive_index_at_589_nm": 3.25, "refractive_index_at_589_nm_by_polarisation": {"along a": 3.21, "along b": 3.27, "along c": 3.27}, "birefringence_at_long_wavelengths": 0.042, "birefringence_at_589_nm": 0.067, "abbe_number": null, "onset_of_direct_absorption_at_1_per_μm_eV": 2.27, "onset_above_band_gap_eV": 0.77, "onset_of_direct_absorption_at_10_per_μm_eV": 3.01, "direct_absorption_at_589_nm_per_μm": 0.47, "efficiency_of_an_ideal_solar_cell_0.5_μm_thick_by_direct_absorption_percent": 12.6}, "structure": {"cell": {"a": 4.283, "b": 12.847, "c": 6.114}, "sites": [["Al", "1a", 0, 0, 0], ["Al", "2g", 0, 0.342, 0.0114], ["Al", "2h", 0.5, 0.1699, 0.5034], ["Sb", "1c", 0.5, 0, 0.2555], ["Sb", "2g", 0, 0.1724, 0.7588], ["Te", "1b", 0, 0.5, 0.757], ["Te", "2h", 0.5, 0.3457, 0.2786]], "relaxed_in": "r²SCAN+rVV10", "starting_structure": "a calculated one from the Alexandria database"}, "ground_state": {"method": "r²SCAN+rVV10", "program": "dft", "energy_above_hull_meV_per_atom": 7, "magnetic_order": "none"}, "notes_on_the_results": {"notes": ["Every transition is moved up by 0.37 eV, which makes the least direct gap 1.57 eV, as in HSE06. The band gap in HSE06 is 1.50 eV, and without phonons nothing is absorbed between the two.", "The transition across r²SCAN+rVV10's least direct gap, at Γ, is weak: its Kane energy 2|p|²/m is 0.07 eV, as a mean over polarisations (0.21 along a, 0.00 along b and 0.00 along c). The first transition at that point whose mean Kane energy is 1 eV or more lies 0.65 eV higher.", "Direct absorption that is under 1 per μm, but can still matter in a thick piece, begins at the least direct gap of 1.57 eV.", "Some polarisation reaches 1 per μm at 1.96 eV, and at 2.44 eV all of them do, a spread of 0.49 eV. By axis, it is first reached at 1.96 eV along a, 2.44 eV along b and 2.37 eV along c. In between, the strongest absorption falls back to 0.98 per μm, at 2.18 eV.", "Up to 9 eV, the mean ε₂, smoothed, has a peak of 22 at 4.6 eV.", "Light of 589 nm lies above the direct gap, so the index there is the real part of a complex one, which we haven't tested and which can change fast with the wavelength. The mean index rises by 0.3208 from 656 to 486 nm, for an Abbe number of 7.0, which doesn't count, since the crystal absorbs at or near those wavelengths.", "Sunlight (AM1.5G) offers 29.1 mA/cm² above the band gap of 1.50 eV, of which a film 500 nm thick on a mirror, with no reflection at its front, absorbs 11.7 by direct transitions. With only the radiative loss of a perfect absorber with that gap, a film's efficiency would be 12.6%.", "Spin–orbit coupling, which is left out, narrows the least direct gap by 0.07 eV, and may move the onsets by as much."]}, "run_times": {"this_property": ["HSE06 single point with band energies (11 atoms, 64 k-points, bands at 2 k-points): 29 s on 16 vCPUs (AMD EPYC).", "r²SCAN+rVV10 single point with independent-particle optics, 2 runs (11 atoms, 60 k-points): 28 s (1 k-point for the optics, 18 empty bands) and 5.0 min (59 empty bands) on 4 vCPUs (AMD EPYC).", "Together these used 29 vCPU-minutes."]}}